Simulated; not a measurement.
{"formula": "Sr2MgPt3As4", "space_group": "P-4m2", "property": "band gap", "method": {"name": "HSE06, without phonons or spin–orbit coupling, but for the values that name the coupling", "program": "dft", "known_error": "In our tests HSE06 closed several narrow gaps, of up to 0.3 eV, and an optical one of 0.75 eV. A zero can also be false where the real crystal has a lower symmetry."}, "values": {"band_gap_eV": 0.0, "band_gap_with_spin_orbit_eV": 0.0}, "structure": {"cell": {"a": 4.437, "c": 10.43}, "sites": [["Sr", "2g", 0, 0.5, 0.2609], ["Mg", "1a", 0, 0, 0], ["Pt", "1b", 0.5, 0.5, 0], ["Pt", "2g", 0, 0.5, 0.6141], ["As", "1c", 0.5, 0.5, 0.5], ["As", "1d", 0, 0, 0.5], ["As", "2g", 0, 0.5, 0.857]], "relaxed_in": "r²SCAN", "starting_structure": "a calculated one from the Alexandria database"}, "ground_state": {"method": "r²SCAN", "program": "dft", "energy_above_hull_meV_per_atom": 90, "band_gap_eV": 0.0, "band_gap_with_spin_orbit_eV": 0.0, "magnetic_order": "none"}, "notes_on_the_results": {"notes": ["When HSE06 is made self-consistent with spin–orbit coupling, there is still no gap."]}, "run_times": {"this_property": ["HSE06 single point with band energies (10 atoms, 72 k-points, bands at 7 k-points): 34 s on 16 vCPUs (AMD EPYC).", "r²SCAN+SOC single point with band energies (10 atoms, 128 k-points, with a search for the band edges over many further k-points): 29 s on 16 vCPUs (AMD EPYC).", "HSE06+SOC single point with band energies (10 atoms, 72 k-points, bands at 3 k-points): 2.5 min on 32 vCPUs (AMD EPYC).", "Together these used 95 vCPU-minutes."]}}